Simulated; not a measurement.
{"formula": "Li2CO3", "space_group": "P6_3/mcm", "property": "elastic stiffness", "method": {"name": "r²SCAN, from the stresses under strains of about 1% with the atoms relaxed, at 0 K", "program": "dft", "known_error": "In our tests of r²SCAN on semiconductors and insulators without moments, the bulk modulus was typically 6% from the measured one (167 crystals), and the shear modulus 4%, mostly too high (57)."}, "notes": ["The constants are the independent ones, in Voigt's notation, with x along a and y in the plane of a and b.", "The first three moduli are a polycrystal's, as Hill's means of Reuss's and Voigt's bounds, and they give the sound speeds and the Debye temperature. The hydrostatic bulk modulus is a single crystal's, in the limit of zero pressure. The minimum conductivity is Cahill's estimate of what vibrations alone would carry in the same solid fully disordered, at high temperature, and isn't the crystal's.", "An elastically stable crystal can still have unstable vibrations.", "The remaining notes are on the crystal's structure and ground state.", "A real form can lie above another if it is made at high pressure or temperature. DFT can also misrank two forms, as r²SCAN puts rutile above anatase, and hcp Co above bcc.", "The gap in r²SCAN is typically 20 to 30% too narrow, by our tests."], "caution": "Some of these results are doubtful; see the notes after them.", "values": {"bulk_modulus_GPa": 82.5, "shear_modulus_GPa": 45.8, "young_modulus_GPa": 116, "poisson_ratio": 0.27, "elastically_stable": true, "elastic_constants_GPa": {"C11": 224, "C12": 61.7, "C13": -2.9, "C33": 195, "C44": 15.1}, "density_g_per_cm3": 2.54, "hydrostatic_bulk_modulus_GPa": 81.0, "bulk_modulus_bounds_GPa": [81.0, 83.9], "shear_modulus_bounds_GPa": [30.2, 61.5], "universal_anisotropy_index": 5.2, "bulk_over_shear_modulus": 1.8, "young_moduli_along_x_y_z_GPa": [207, 207, 195], "linear_compressibilities_along_x_y_z_per_TPa": [3.55, 3.55, 5.24], "longitudinal_sound_speed_km_per_s": 7.51, "transverse_sound_speed_km_per_s": 4.25, "mean_sound_speed_km_per_s": 4.72, "debye_temperature_K": 702, "minimum_lattice_thermal_conductivity_W_per_m_K": 2.2}, "measured": ["Measured on Li2CO3 (C2/c): bulk modulus 31.5 GPa (powder, high-pressure neutron diffraction).", "Measured on Li2CO3 (monoclinic, C2/c): density 2.11 g/cm³.", "Measured on Li2CO3 (C2/c): density 2.111 g/cm³ (given as specific gravity).", "Measured on Li2CO3 (C2/c): density 2.11 g/cm³ (273 K)."], "structure": {"cell": {"a": 4.587, "c": 5.296}, "sites": [["Li", "4d", "1/3", "2/3", 0], ["C", "2a", 0, 0, 0.25], ["O", "6g", 0.2813, 0, 0.25]], "relaxed_in": "r²SCAN", "starting_structure": "a calculated one from the Materials Project"}, "ground_state": {"method": "r²SCAN", "program": "dft", "energy_above_hull_meV_per_atom": 47, "magnetic_order": "none"}, "notes_on_the_results": {"notes": ["The crystal is so anisotropic that its polycrystal's shear modulus, and what follows from that, is only a rough guide.", "The remaining notes are on the crystal's structure and ground state.", "The crystal lies 47 meV per atom above another structure of this formula, a measured one (COD 9009642) in space group C2/c."]}, "run_times": {"this_property": ["r²SCAN relaxation in a fixed cell for the elastic constants, 2 runs (12 atoms, 294 k-points, 3 steps): 7 to 8 s each on 4 vCPUs (AMD EPYC).", "r²SCAN relaxation in a fixed cell for the elastic constants, 2 runs (12 atoms, 294 k-points, 5 steps): 9 to 10 s each on 16 vCPUs (AMD EPYC).", "Together these used 6.1 vCPU-minutes."]}}